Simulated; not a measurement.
{"series": "decomposition of an adsorbed fragment, as the crystal changes (reaction: GeH₃* → GeH₂* + H*; face: (001)-2×1; cover of the other sites: none; site: the two atoms of one dimer; other atom's group: H; strain: strained by −3.0% in its plane)", "what_changes": "the crystal", "about": "These values are gathered from the members' own records, and the series may have further members that aren't given here. A pair of members is compared in the methods that have both. The methods disagree on it if two put it in opposite orders, each by more than any stated margin, and it's otherwise too close to tell if one is within that margin. Signs are counted likewise. A percentage is null where the mean size is within the margin. Agreement between methods doesn't show that they're right.", "quantities": [{"quantity": "the reaction energy, in eV", "methods_and_checks": ["Plane-wave PAW DFT on slabs in the DFT code, with no zero-point terms. A learned potential proposed the structures, r²SCAN+rVV10 converged them, and any other method is a single point on those. This sort of step missed our check against measurements. Against a barrier that we estimated from the measured lifetime of SiH₃ on Si(001) and an assumed prefactor, with zero-point terms added and the lowest of our mechanisms, r²SCAN+rVV10 was 0.34 eV too low (36% of its size). On the same structures the error was 0.34 eV (37%) in HSE06-D3(BJ), 0.53 eV (56%) in rev-vdW-DF2, 0.40 eV (43%) in RPBE. RPBE has no dispersion term, so can put a state that dispersion binds, as it does a large adsorbed molecule, far too high. The methods' agreement is therefore also counted without it."], "members": [{"member": "Ge, at the two atoms of one dimer (Ge–GeH₃ and Ge–H)", "note": "Its own record lists a doubt.", "r²SCAN+rVV10": -0.5, "HSE06-D3(BJ)": -0.44, "rev-vdW-DF2": -0.32, "RPBE": -0.23}, {"member": "Si, at the two atoms of one dimer (Si–GeH₃ and Si–H)", "note": "Its own record lists a doubt. In one of its states a bare dimer is flat, and the methods disagree on what that costs.", "r²SCAN+rVV10": -1.09, "HSE06-D3(BJ)": -1.05, "rev-vdW-DF2": -0.97, "RPBE": -0.87}], "agreement": {"margin": 0.03, "all methods but RPBE": {"on_each_member's_sign": {"agree": 2, "disagree": 0}, "on_each_pair's_order": {"agree": 1, "disagree": 0}}, "all methods": {"on_each_member's_sign": {"agree": 2, "disagree": 0}, "on_each_pair's_order": {"agree": 1, "disagree": 0}}, "HSE06-D3(BJ) against r²SCAN+rVV10": {"on_each_member's_sign": {"agree": 2, "disagree": 0}, "on_each_pair's_order": {"agree": 1, "disagree": 0}, "mean_difference": 0.05, "mean_absolute_difference_as_percent_of_the_mean_size": 6.3, "mean_absolute_difference_in_changes_between_members_as_percent_of_their_mean_size": 3.4}, "rev-vdW-DF2 against r²SCAN+rVV10": {"on_each_member's_sign": {"agree": 2, "disagree": 0}, "on_each_pair's_order": {"agree": 1, "disagree": 0}, "mean_difference": 0.15, "mean_absolute_difference_as_percent_of_the_mean_size": 18.9, "mean_absolute_difference_in_changes_between_members_as_percent_of_their_mean_size": 10.2}, "RPBE against r²SCAN+rVV10": {"on_each_member's_sign": {"agree": 2, "disagree": 0}, "on_each_pair's_order": {"agree": 1, "disagree": 0}, "mean_difference": 0.245, "mean_absolute_difference_as_percent_of_the_mean_size": 30.8, "mean_absolute_difference_in_changes_between_members_as_percent_of_their_mean_size": 8.5}}}]}